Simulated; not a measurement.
{"step": "cyclo[CH(O)CH2CH2CHCHCH]* + O* → cyclo[CH(O)CH2CHCHCHCH]* + OH*", "face": "Mo(110)", "about": "Part of a network of reactions for the thermal atomic layer deposition of Mo on itself. The slab was cut from the crystal at rev-vdW-DF2's lattice (a = 3.149 Å), and is 6.7 Å thick, with its lowest 50% of atoms held. In rev-vdW-DF2's tests of this slab with Cl, CO and an adatom, a finer k-mesh than the energies' moved an energy of adsorption by up to 0.03 eV (1.5%), a wider cell (where the site was the same) by 0.02 eV (0.8%), and more held layers by 0.02 eV (0.9%), where the percentages are of those energies' mean size. ", "method": "Plane-wave PAW DFT in our DFT code. rev-vdW-DF2 made the structures and vibrations, from starts that learned potentials proposed, and r²SCAN+rVV10, optB88-vdW and RPBE are single points on those structures. optB88-vdW is close kin to rev-vdW-DF2, so their agreement shows little, and RPBE has no dispersion, so it binds large fragments too weakly. A star marks what is adsorbed. Each fragment is alone in its cell on a clean face, where a film that grows is crowded and rough. Energies are electronic, with no zero-point energy unless they say so. The slab is Mo64, with its lowest 32 atoms held, in a cell of 1.12 nm² by 25 Å, with a dipole correction. Its k-mesh is 2×2 shifted for structures and 3×3 for energies, which are extrapolated from a Gaussian smearing of 0.2 eV. Each energy had a search for lower electronic states. rev-vdW-DF2's also tested for a magnet, and the other methods have spin only where it found one. Wavenumbers are with the slab held still, so by the reduced mass the stretch of a bond to one of its atoms is too low, by up to about half where that atom is much the lighter. Reactants and products are each at their lowest found, and apart, from runs that aren't among those timed here. Atoms count as bonded within 1.22 times the sum of their covalent radii plus 0.1 Å, and hollows of different stacking aren't told apart.", "search": "The learned potential PET-MAD began 18 scans and 40 guesses with the bonds half made, and refined the lowest, which it also tried at 24 other places. Another learned potential climbed from 32 copies of the lowest tops. DFT tried 3 of the lowest paths, and a lower one may exist. Moves between sites and conformers are taken to be faster than the step. One calculator jumped between all these structures, which is the likely cause of any warning on its trajectory's energy.", "known_errors": ["Against 15 barriers of small molecules on Ru, Rh, Ir and NiAl, derived from measurements (three are those of functionals that match molecular beams, one of them RPBE), the mean absolute error was 0.41 eV (46% of the mean size) in rev-vdW-DF2, 0.50 (55%) in r²SCAN+rVV10, 0.35 (39%) in optB88-vdW and 0.16 (18%) in RPBE. On average rev-vdW-DF2 put the 7 from the gas 0.56 eV (77%) too low, the 5 splittings on the surface 0.29 eV (31%) too low and the 3 recombinations 0.28 eV (22%) too high. In rev-vdW-DF2, 29 differences between them of over 0.2 eV (0.87 on average) were 58% off, and 86% had the right sign. So rev-vdW-DF2 missed our pass mark (0.2 eV and 25%, with differences under 50% off and 85% right in sign). RPBE met it. Trends between faces are barely tested. No measured case had a halogen, a precursor or a large ligand, or was on Mo or a silicide.", "A random 162 steps were searched again on PET-MAD alone, about three times as hard and from another seed. In rev-vdW-DF2 its top was over 0.1 eV lower (about 14% of a typical barrier) in 24, and that much higher in 11. Only 10 of the lower ones were converged saddles that lead to the products, and those were at most 0.5 eV lower.", "As a test of the program alone, VASP made r²SCAN+rVV10 single points on the same structures for 1099 steps of smaller fragments without spin. Its barriers differed from our DFT code's by a mean 0.004 eV (0.6% of their mean size), and by at most 0.03."], "outcome": "The top is a saddle that was converged on DFT's forces, with a negative curvature along its mode. DFT relaxations from its two sides gave the structures before and after it. Those could stop at 0.05 eV/Å, so either may be a shelf and no true minimum.", "top_above_the_reactants_eV": {"rev-vdW-DF2": 1.44, "r²SCAN+rVV10": 1.48, "optB88-vdW": 1.51, "RPBE": 1.55, "range": "0.11 eV, 7% of their mean size (0.07 eV without RPBE)"}, "reaction_energy_eV": {"rev-vdW-DF2": 0.55, "r²SCAN+rVV10": 0.49, "optB88-vdW": 0.56, "RPBE": 0.71, "range": "0.22 eV, 38% of their mean size (0.07 eV without RPBE)", "signs": "agree"}, "rates": {"about": "By transition-state theory, at kT/h over the highest in free energy of the top and the two sides, with no tunnelling, diffusion or count of equivalent paths. Where two fragments meet, a constant is per site, and is to be multiplied by both coverages. The adsorbate's atoms vibrate harmonically on a rigid slab, with imaginary modes and those under 50 cm⁻¹ raised to that, which understates the entropy of what is loosely bound.", "°C": [200, 300, 400], "forward": {"rev-vdW-DF2_zero_point_change_to_the_top_eV": -0.13, "rev-vdW-DF2_prefactor_over_the_top_at_300_°C_per_s": "4.6e+12", "log10_rate_constant_per_s": {"rev-vdW-DF2": [-1.3, 1.1, 2.9], "r²SCAN+rVV10": [-1.7, 0.9, 2.7], "optB88-vdW": [-2.0, 0.6, 2.4], "RPBE": [-2.4, 0.2, 2.1], "range": [1.1, 0.9, 0.8], "range_without_RPBE": [0.7, 0.5, 0.5]}}, "backward": {"rev-vdW-DF2_zero_point_change_to_the_top_eV": -0.13, "rev-vdW-DF2_prefactor_over_the_top_at_300_°C_per_s": "3.7e+12", "log10_rate_constant_per_s": {"rev-vdW-DF2": [4.5, 5.9, 6.9], "r²SCAN+rVV10": [3.5, 5.1, 6.2], "optB88-vdW": [3.9, 5.4, 6.5], "RPBE": [5.0, 6.3, 7.3], "range": [1.5, 1.2, 1.1], "range_without_RPBE": [1.0, 0.8, 0.7]}}}, "in_rev-vdW-DF2": {"apart": {"cyclo[CH(O)CH2CH2CHCHCH]*": "O to 2 Mo; C to 2 Mo (×2); C to 3 Mo", "O*": "O to 3 Mo", "OH*": "O to 3 Mo", "cyclo[CH(O)CH2CHCHCHCH]*": "O to 3 Mo; C to 2 Mo (×2); C to 1 Mo; C to 3 Mo; H to 1 Mo"}, "along_the_path": {"before": {"eV_against_the_top_on_the_structures_mesh": -1.43, "parting_C10–H12_Å": 1.1, "forming_H12–O16_Å": 2.38, "bonded": "O to 2 Mo; C to 2 Mo (×3); O to 3 Mo"}, "top": {"eV_against_the_top_on_the_structures_mesh": 0.0, "parting_C10–H12_Å": 1.55, "forming_H12–O16_Å": 1.17, "bonded": "O to 2 Mo; C to 2 Mo (×2); C to 3 Mo; C to 1 Mo; H to 1 Mo; O to 3 Mo"}, "after": {"eV_against_the_top_on_the_structures_mesh": -0.42, "parting_C10–H12_Å": 2.72, "forming_H12–O16_Å": 0.97, "bonded": "O to 2 Mo; C to 2 Mo (×2); H to 1 Mo; C to 3 Mo; C to 1 Mo; O to 3 Mo"}}, "at_the_top": {"bonds_to_the_slab_Å": {"O1–Mo(s)": [2.09, 2.17], "C4–Mo(s)": [2.23, 2.61], "C6–Mo(s)": [2.19, 2.46], "C8–Mo(s)": [2.47, 2.48, 2.57], "C10–Mo(s)": [2.39], "H12–Mo(s)": [2.01], "O16–Mo(s)": [2.11, 2.12, 2.26]}, "own_bonds_Å": {"O1–C2": 1.46, "C2–C4": 1.52, "C4–C6": 1.47, "C6–C8": 1.47, "C8–C10": 1.48, "C2–C13": 1.55, "C10–C13": 1.54, "H12–O16": 1.17}, "bader_charge_e": -2.33, "bader_charges_e": {"O1": -1.09, "C2": 0.46, "C4": -0.29, "C6": -0.28, "C8": -0.27, "C10": -0.27, "C13": 0.04, "O16": -1.14}, "work_function_eV": {"clean": 4.84, "with_it": 3.97}, "d_band_centre_of_the_bonded_atoms_when_clean_eV": -0.21, "largest_move_of_a_slab_atom_Å": 0.21, "wavenumbers_cm-1": "1174i 135 143 194 223 254 328 335 352 359 384 438 461 498 519 540 599 735 791 804 820 831 874 901 934 960 1002 1009 1069 1089 1124 1166 1190 1221 1269 1274 1298 1314 1324 1408 1600 2641 2679 2742 2879 2895 2913 2960", "structure_Å": "O1 0.00 0.00 1.68; C2 -1.06 -0.37 2.60; H3 -0.96 0.34 3.44; C4 -2.43 -0.19 1.96; H5 -2.95 0.76 2.25; C6 -3.34 -1.34 1.86; H7 -4.42 -1.20 2.14; C8 -2.83 -2.71 1.91; H9 -3.63 -3.46 2.15; C10 -1.50 -3.00 2.49; H11 -1.59 -3.84 3.21; H12 -0.42 -3.97 1.97; C13 -0.83 -1.79 3.18; H14 -1.22 -1.76 4.22; H15 0.26 -1.94 3.27; O16 0.28 -4.72 1.40; Mo(s) -0.34 1.43 0.08; Mo(s) 0.65 -1.15 0.06; Mo(s) -3.12 1.46 0.06; Mo(s) -2.27 -1.14 -0.04; Mo(s) -4.95 -1.08 0.02; Mo(s) -3.96 -3.75 -0.02; Mo(s) -1.28 -3.62 0.19; Mo(s) -0.36 -6.27 0.10; Mo(s) 1.52 -3.67 0.06"}}, "run_times": ["a search for a fragment's poses with the learned potential PET-MAD (79 atoms): 804 s on 16 vCPUs (AMD EPYC).", "a search for a step's saddles with the learned potential PET-MAD (80 atoms): 1,354 s on 16 vCPUs (AMD EPYC).", "rev-vdW-DF2 search for a saddle and its ends in our DFT code, with the learned potential PET-MAD choosing the steps, 2 runs (80 atoms): 666 to 856 s each on 16 vCPUs (AMD EPYC).", "rev-vdW-DF2 relaxation of a slab in our DFT code (64 atoms): 29 s on 16 vCPUs (AMD EPYC).", "rev-vdW-DF2 single point on a slab in our DFT code, with a search for lower electronic states, 3 runs (64 to 80 atoms): 20 to 592 s each on 16 vCPUs (AMD EPYC).", "r²SCAN+rVV10 single point on a slab in our DFT code, with a search for lower electronic states, 2 runs (64 to 80 atoms): 166 to 252 s each on 16 vCPUs (AMD EPYC).", "optB88-vdW single point on a slab in our DFT code, with a search for lower electronic states, 2 runs (64 to 80 atoms): 41 to 74 s each on 16 vCPUs (AMD EPYC).", "RPBE single point on a slab in our DFT code, with a search for lower electronic states, 2 runs (64 to 80 atoms): 45 to 70 s each on 16 vCPUs (AMD EPYC).", "searches for saddles and their ends with a learned potential, and not DFT (80 atoms): 11 s on one shared H100.", "rev-vdW-DF2 force constants of an adsorbate by finite differences in our DFT code, 3 runs (80 atoms): 688 to 748 s each on 16 vCPUs (AMD EPYC)."]}